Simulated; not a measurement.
{"formula": "BiGeTe3", "space_group": "C2/m", "property": "Seebeck coefficient against doping and temperature", "of": {"carriers": "holes"}, "method": {"name": "Boltzmann equation at a constant relaxation time, on HSE06's bands with spin–orbit coupling, as our own script fitted them to its levels and r²SCAN's", "program": "The DFT code and BoltzTraP2 26.3.1", "known_error": "In our tests on five undoped semimetals at 300 K, it had the wrong sign in two, and missed the measured coefficients by 8 to 79 μV/K, while it gave another, Fe₂VAl, a false gap of about 1 eV. In later tests with the DFT code on ScAs and WSi₂, whose bands overlap by over 1 eV, it had the right signs, and missed their small coefficients by up to 7 μV/K. Our only test on a doped crystal whose bands overlap by over 0.1 eV in r²SCAN was Cu₃SbSe₄, which is really a semiconductor, and there it missed measured coefficients by up to 370 μV/K."}, "notes": ["BoltzTraP2 interpolated the bands from 722 k-points that symmetry leaves distinct, and misses further points near the edges by about 9 meV.", "Each mass is that of one parabolic band with as many holes and the same conductivity or Seebeck coefficient. Those are of the holes alone, and count the undoped crystal's own among them.", "The values without an axis are for grains of all orientations side by side. In so low a symmetry the axes are the conductivity's principal ones, which are found anew at each doping and temperature.", "While one sign of carrier conducts, the coefficient depends on how the relaxation time changes with energy, and not on its length. The second set of values has scattering in proportion to the density of states, which in doped crystals missed measurements by more, nearly always falling short, and sometimes had the wrong sign. Among undoped semimetals it had the measured sign in CoSi, NbP, NbAs, TaAs and ScAs, but on r²SCAN's bands not in Fe₂VAl.", "Doping only moves the Fermi level in the static crystal's bands, which is crude at 10²¹ per cm³. Phonon drag and polarons are left out, and whether the crystal can be so doped or so heated isn't calculated."], "caution": "Some of these results are doubtful; see the notes after them.", "structure": {"cell": {"a": 24.239, "b": 4.328, "c": 6.132, "beta": 93.43}, "sites": [["Bi", "4i", 0.1145, 0, 0.1841], ["Ge", "4i", 0.3049, 0, 0.2999], ["Te", "4i", 0.1154, 0, 0.6958], ["Te", "4i", 0.2918, 0, 0.7552], ["Te", "4i", 0.4795, 0, 0.7852]], "relaxed_in": "r²SCAN+rVV10", "starting_structure": "a calculated one from the Alexandria database"}, "values": {"net_doping_per_cm3": [1e+18, 1e+19, 1e+20, 1e+21], "seebeck_coefficient_microvolt_per_K": {"300 K": [0, 36, 123, 30], "600 K": [-31, -22, 56, 64], "900 K": [-40, -37, -3, 84]}, "seebeck_coefficient_with_scattering_by_density_of_states_microvolt_per_K": {"300 K": [-39, -40, 4, -13], "600 K": [-56, -54, -39, -7], "900 K": [-75, -74, -68, -22]}, "seebeck_coefficient_by_axis_microvolt_per_K": {"best conducting": {"300 K": [-79, -46, 103, 28], "600 K": [-111, -105, -31, 57], "900 K": [-115, -114, -93, 62]}, "second": {"300 K": [187, 195, 147, 33], "600 K": [191, 192, 182, 69], "900 K": [185, 186, 183, 105]}, "third": {"300 K": [83, 103, 124, 28], "600 K": [79, 85, 119, 67], "900 K": [83, 86, 106, 88]}}, "conductivity_over_relaxation_time_1e18_per_ohm_m_s": {"300 K": [6.2, 6.3, 13, 63], "600 K": [17, 17, 18, 55], "900 K": [28, 28, 27, 49]}, "conductivity_over_relaxation_time_by_axis_1e18_per_ohm_m_s": {"best conducting": {"300 K": [12, 11, 17, 75], "600 K": [34, 33, 28, 65], "900 K": [59, 59, 51, 59]}, "second": {"300 K": [3.6, 4.3, 14, 74], "600 K": [8.7, 9.1, 15, 64], "900 K": [13, 14, 17, 56]}, "third": {"300 K": [3.1, 3.4, 8.0, 39], "600 K": [7.5, 7.6, 9.9, 34], "900 K": [12, 12, 13, 32]}}, "undoped_seebeck_coefficient_microvolt_per_K": {"300 K": -4, "600 K": -32, "900 K": -41}, "undoped_seebeck_coefficient_with_scattering_by_density_of_states_microvolt_per_K": {"300 K": -38, "600 K": -56, "900 K": -75}, "undoped_seebeck_coefficient_by_axis_microvolt_per_K": {"best conducting": {"300 K": -82, "600 K": -112, "900 K": -115}, "second": {"300 K": 186, "600 K": 191, "900 K": 185}, "third": {"300 K": 81, "600 K": 78, "900 K": 83}}, "undoped_conductivity_over_relaxation_time_1e18_per_ohm_m_s": {"300 K": 6.2, "600 K": 17, "900 K": 28}, "undoped_conductivity_over_relaxation_time_by_axis_1e18_per_ohm_m_s": {"best conducting": {"300 K": 12, "600 K": 34, "900 K": 60}, "second": {"300 K": 3.5, "600 K": 8.6, "900 K": 13}, "third": {"300 K": 3.1, "600 K": 7.4, "900 K": 12}}, "undoped_carriers_of_each_sign_per_cm3": {"300 K": 1.9e+19, "600 K": 6.8e+19, "900 K": 1.4e+20}, "fermi_level_below_the_valence_band_top_eV": {"300 K": [0.02, 0.03, 0.08, 0.23], "600 K": [0.01, 0.01, 0.05, 0.22], "900 K": [-0.01, -0.01, 0.02, 0.19]}, "conductivity_mass_in_electron_masses": {"300 K": [0.21, 0.22, 0.24, 0.45], "600 K": [0.3, 0.31, 0.32, 0.52], "900 K": [0.42, 0.42, 0.44, 0.61]}, "seebeck_mass_in_electron_masses": {"300 K": [1.3, 1.3, 1.3, 1.0], "600 K": [1.3, 1.3, 1.3, 1.1], "900 K": [1.3, 1.3, 1.3, 1.3]}, "highest_power_factor_over_relaxation_time_1e10_W_per_m_K2_s": {"300 K": 22, "600 K": 31, "900 K": 34}, "doping_at_that_power_factor_per_cm3": {"300 K": 2e+20, "600 K": 4e+20, "900 K": 1e+21}, "seebeck_coefficient_at_that_power_factor_microvolt_per_K": {"300 K": 109, "600 K": 96, "900 K": 84}, "with_a_coefficient_of_at_least_100_microvolt_per_K": {"highest_power_factor_over_relaxation_time_1e10_W_per_m_K2_s": {"600 K": 30}, "doping_at_that_power_factor_per_cm3": {"600 K": 4e+20}, "seebeck_coefficient_at_that_power_factor_microvolt_per_K": {"600 K": 100}}, "overlap_of_these_bands_eV": 0.08}, "ground_state": {"method": "r²SCAN+rVV10", "program": "dft", "energy_above_hull_meV_per_atom": 86, "magnetic_order": "none"}, "notes_on_the_results": {"notes": ["The bands are r²SCAN's, corrected by a fit to HSE06's own levels at 48 k-points. Near the edges the fit misses a point that is left out of it by about 12 meV, on average.", "The bands have an overlap of 0.08 eV, against an overlap of 0.11 eV in r²SCAN with spin–orbit coupling. A narrow gap or an overlap can change much with the method, and these results with it. HSE06 was made self-consistent on a thin k-mesh, which can widen a narrow gap by about 0.05 eV.", "Within 0.3 eV of their top, the valence bands have maxima at the zone-boundary point k = (0, 0, 0.5) (one valley), at a point near k = (0.92, 0.11, −0.37) (4 valleys, 0.04 eV lower), at a point near k = (0.4, 0, 0.33) (2 valleys, 0.04 eV lower), at a point near k = (0.14, 0.24, −0.38) (4 valleys, 0.04 eV lower) and further off at other points. Here k is in the reciprocal axes of the conventional cell. Valleys with a barrier of under 15 meV between them count as one.", "If the real crystal has a gap, even HSE06 may leave it too narrow or closed, since the structure was relaxed without one, which can move the bonds that set it.", "The undoped crystal's own electrons and holes change the coefficient by 10 μV/K or more up to 10²⁰ per cm³ at 300 K, up to 10²⁰ at 600 K and up to 10²¹ at 900 K, and the second set's often at heavier doping and lower temperature too. Those values, of which some even have their sign reversed, hang on the overlap, and on giving electrons and holes the same relaxation time.", "The undoped values hang on the overlap, and the coefficient above all on the assumption that electrons and holes have the same relaxation time.", "The highest power factor is sought among the dopings of 10¹⁷ to 10²¹ per cm³ that give the coefficient the carriers' own sign, and leave the Fermi level within 0.5 eV of the overlap. At 900 K it is still rising at one of those limits. At 600 and 900 K its coefficient is under 100 μV/K in size, so the carriers' own conduction of heat would leave a poor thermoelectric.", "The remaining notes are on the crystal's structure and ground state.", "The crystal lies 86 meV per atom above another structure of this formula, one built by analogy with a form of SnGeTe₃, in space group P-31m.", "The ground state's bands, in r²SCAN+rVV10, touch or overlap only slightly, and that functional can close a real gap.", "Spin–orbit coupling takes the ground state's density of states at the Fermi level from 0.05 to 0.08 per eV per atom."]}, "run_times": {"this_property": ["r²SCAN single point, 2 runs (10 atoms): 8 s (36 k-points) and 19 s (120 k-points) on 4 vCPUs (AMD EPYC).", "r²SCAN single point with band energies, 3 runs (10 atoms, 64 k-points): from 8 s (bands at 57 k-points) to 13 s (bands at 148 k-points) on 16 vCPUs (AMD EPYC), summing to 32 s.", "r²SCAN+SOC single point with band energies, 14 runs (10 atoms, 60 k-points): from 14 s (bands at 6 k-points) to 52 s (bands at 87 k-points) on 16 vCPUs (AMD EPYC), summing to 8.8 min.", "Gaussian-process model of a hybrid's correction to the bands, 4 runs: 2 to 3 s each on 4 vCPUs (AMD EPYC), summing to 11 s.", "HSE06+SOC single point with band energies, 4 runs (10 atoms, 15 k-points, light settings): from 65 s (bands at 12 k-points) to 92 s (bands at 9 k-points) on 32 vCPUs (AMD EPYC), summing to 4.9 min.", "BoltzTraP2, band interpolation and Boltzmann transport (10 atoms, 9 bands, 722 irreducible k-points): 23 s on 4 vCPUs (AMD EPYC).", "BoltzTraP2, band interpolation and search for valleys (10 atoms, 9 bands, 722 irreducible k-points): 19 s on 4 vCPUs (AMD EPYC).", "Together these used 5.2 vCPU-hours."]}}